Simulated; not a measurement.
{"material": "In₀.₀₆₂₅Al₀.₅Ga₀.₄₃₇₅Sb/Hg₀.₃₁₂₅Cd₀.₆₈₇₅S₀.₃₁₂₅Se₀.₆₈₇₅ on InAs(110)", "family": "junctions between semiconductors of different families", "design": {"substrate": "InAs", "face": "110", "first": "In0.0625Al0.5Ga0.4375Sb", "second": "Hg0.3125Cd0.6875S0.3125Se0.6875"}, "junction": "In₀.₀₆₂₅Al₀.₅Ga₀.₄₃₇₅Sb/Hg₀.₃₁₂₅Cd₀.₆₈₇₅S₀.₃₁₂₅Se₀.₆₈₇₅ on InAs(110)", "substrate": "InAs", "face": "110", "method": "VASP. Each layer is strained to the substrate's lattice and relaxed in r²SCAN+rVV10. Its band edges are HSE06's, plus the shift that spin–orbit coupling gives the valence edge in r²SCAN. A superlattice of the two, relaxed in r²SCAN, lines them up. An alloy's conduction edge is the centre of its lowest unfolded valley. Its valence edge comes from the centre of its cell's three top levels, split again by the standard three-band formula, with its parents' calculated splitting under this strain and the cell's own strength of spin–orbit coupling.", "check_against_measurements": {"summary": "Against 14 measured junctions between families, the barrier for holes missed by 0.38 eV on average and by up to 0.75. Ten have germanium or its tin alloy as one side, six of them from one laboratory, and all ten steps came out too large in size. Only two join a III–V to a II–VI, and both came out about 0.2 eV too small. The other two, with silicon and copper chloride, came out 0.6 eV too small, and silicon-rich layers were left out of these rules after that was seen. Ten were measured on (001), where the offset depends on the interface's make-up, and all were calculated on (110). Barriers for electrons missed by 0.34 on average, their changes were no better than predicting none, and the gaps weren't scored.", "properties": {"barrier for holes": {"bar": "missed, with values 0.38 eV off on average against a bar of 0.34, though its error in a change is 0.17 where predicting no change has 0.49", "least_change_taken_as_resolved": "0.65 eV"}}, "failed": {"barrier for electrons": "an error in a change of 0.34 eV, against a bar of 0.17 and 0.33 for predicting no change"}}, "limits": "The atoms are at rest and the interfaces abrupt. Each layer is taken as coherent and uniform, whether or not it could be grown so. This method's gaps are mostly too small, by up to about 0.3 eV in cubic III–V compounds, 0.5 in cubic II–VI ones and 0.9 in ZnO, so it can close a narrow gap that is really open. Real interfaces between families mix and dope each other, which is left out. Against the centre of the top levels in cells of 256 atoms, in r²SCAN without spin–orbit coupling, an alloy's valence edge was mostly within 0.04 eV, but up to 0.12 too low in alloys of very unlike anions, whose highest, partly localised level lay up to 0.18 above it. The small cell also mixes the valleys, so the conduction edge can lie 0.3 eV above the cell's lowest level, and is then uncertain by about 0.1.", "definition": "A barrier is the step in energy that a carrier meets in passing from the first layer into the second, as the mean of the superlattice's two interfaces. For electrons it is the second layer's conduction edge less the first's, and for holes the first layer's valence edge less the second's.", "barriers_eV": {"HSE06": {"electrons": -1.24, "holes": 0.999}, "HSE06 with spin–orbit coupling": {"electrons": -1.24, "holes": 1.128}}, "alignment_as_calculated": "of type III (a broken gap), with electrons in the second layer and holes in the first, whose edges overlap by 0.18 eV (within the method's error of touching)", "first_layer": {"material": "In0.0625Al0.5Ga0.4375Sb", "cell": "one special quasirandom structure of 32 atoms", "unstrained_a_by_Vegards_law_A": 6.163, "mean_strain_in_plane_percent": -1.25, "strain_along_growth_axis_percent": 0.81, "mean_tensile_stress_in_plane_GPa": -1.5, "mean_bond_lengths_A": {"Al–Sb": 2.653, "Ga–Sb": 2.64, "In–Sb": 2.764}, "band_gap_eV": {"HSE06": 1.259, "HSE06 with spin–orbit coupling": 1.061}, "HSE06_valleys_above_conduction_edge_eV": {"L": [0.21, 0.2, 0.0, 0.0], "Δ": [0.23, 0.23, 0.11], "X": [0.32, 0.33, 0.14], "Γ": [0.17]}, "splitting_of_top_two_valence_bands_from_its_parents_under_this_strain_eV": 0.1, "small_cells_own_highest_level_above_the_valence_edge_eV": -0.001, "structure_before_relaxing": {"cell_A": [[8.607, 0.0, 0.0], [0.0, 12.172, 0.0], [0.0, 0.0, 8.782]], "symbols": ["In", "Sb", "Al", "Sb", "Al", "Sb", "Al", "Sb", "Al", "Sb", "Al", "Sb", "Al", "Sb", "Ga", "Sb", "Ga", "Sb", "Al", "Sb", "Ga", "Sb", "Ga", "Sb", "Ga", "Sb", "Ga", "Sb", "Al", "Sb", "Ga", "Sb"], "positions_A": [[0.0, 0.0, 1.098], [0.0, 1.522, 3.293], [2.152, 3.043, 3.293], [2.152, 4.564, 1.098], [0.0, 0.0, 5.489], [0.0, 1.522, 7.684], [2.152, 3.043, 7.684], [2.152, 4.564, 5.489], [0.0, 6.086, 1.098], [0.0, 7.608, 3.293], [2.152, 9.129, 3.293], [2.152, 10.65, 1.098], [0.0, 6.086, 5.489], [0.0, 7.608, 7.684], [2.152, 9.129, 7.684], [2.152, 10.65, 5.489], [4.303, 0.0, 1.098], [4.303, 1.522, 3.293], [6.455, 3.043, 3.293], [6.455, 4.564, 1.098], [4.303, 0.0, 5.489], [4.303, 1.522, 7.684], [6.455, 3.043, 7.684], [6.455, 4.564, 5.489], [4.303, 6.086, 1.098], [4.303, 7.608, 3.293], [6.455, 9.129, 3.293], [6.455, 10.65, 1.098], [4.303, 6.086, 5.489], [4.303, 7.608, 7.684], [6.455, 9.129, 7.684], [6.455, 10.65, 5.489]]}, "structure_after_relaxing": {"cell_A": [[8.607, 0.0, 0.0], [0.0, 12.172, 0.0], [0.0, 0.0, 8.787]], "symbols": ["In", "Sb", "Al", "Sb", "Al", "Sb", "Al", "Sb", "Al", "Sb", "Al", "Sb", "Al", "Sb", "Ga", "Sb", "Ga", "Sb", "Al", "Sb", "Ga", "Sb", "Ga", "Sb", "Ga", "Sb", "Ga", "Sb", "Al", "Sb", "Ga", "Sb"], "positions_A": [[-0.002, 0.015, 1.095], [0.001, 1.583, 3.381], [2.178, 3.068, 3.305], [2.16, 4.566, 1.1], [-0.004, 0.002, 5.5], [-0.01, 1.595, 7.608], [2.174, 3.075, 7.679], [2.163, 4.578, 5.491], [-0.004, 6.107, 1.094], [-0.012, 7.61, 3.295], [2.169, 9.125, 3.306], [2.238, 10.575, 1.086], [-0.005, 6.107, 5.496], [0.0, 7.62, 7.689], [2.173, 9.121, 7.677], [2.163, 10.64, 5.505], [4.311, -0.002, 1.091], [4.305, 1.484, 3.294], [6.431, 3.066, 3.304], [6.448, 4.554, 1.086], [4.309, -0.002, 5.498], [4.311, 1.5, 7.688], [6.428, 3.069, 7.677], [6.444, 4.568, 5.5], [4.31, 6.095, 1.091], [4.309, 7.572, 3.293], [6.43, 9.119, 3.307], [6.375, 10.565, 1.099], [4.308, 6.1, 5.493], [4.304, 7.582, 7.687], [6.434, 9.12, 7.678], [6.444, 10.628, 5.493]]}}, "second_layer": {"material": "Hg0.3125Cd0.6875S0.3125Se0.6875", "cell": "one special quasirandom structure of 32 atoms", "unstrained_a_by_Vegards_law_A": 6.051, "mean_strain_in_plane_percent": 0.58, "strain_along_growth_axis_percent": -0.65, "mean_tensile_stress_in_plane_GPa": 0.5, "mean_bond_lengths_A": {"Cd–S": 2.555, "Cd–Se": 2.648, "Hg–S": 2.585, "Hg–Se": 2.665}, "band_gap_eV": {"HSE06": 1.018, "HSE06 with spin–orbit coupling": 0.95}, "HSE06_valleys_above_conduction_edge_eV": {"Γ": [0.0], "L": [1.87, 1.87, 1.96, 1.95], "X": [2.88, 2.9, 2.89], "Δ": [2.97, 2.98, 2.95]}, "splitting_of_top_two_valence_bands_from_its_parents_under_this_strain_eV": 0.032, "small_cells_own_highest_level_above_the_valence_edge_eV": 0.027, "structure_before_relaxing": {"cell_A": [[8.607, 0.0, 0.0], [0.0, 12.172, 0.0], [0.0, 0.0, 8.528]], "symbols": ["Hg", "Se", "Cd", "Se", "Cd", "S", "Hg", "Se", "Hg", "Se", "Cd", "S", "Hg", "Se", "Hg", "Se", "Cd", "Se", "Cd", "Se", "Cd", "Se", "Cd", "Se", "Cd", "Se", "Cd", "S", "Cd", "S", "Cd", "S"], "positions_A": [[0.0, 0.0, 1.066], [0.0, 1.522, 3.198], [2.152, 3.043, 3.198], [2.152, 4.564, 1.066], [0.0, 0.0, 5.33], [0.0, 1.522, 7.462], [2.152, 3.043, 7.462], [2.152, 4.564, 5.33], [0.0, 6.086, 1.066], [0.0, 7.608, 3.198], [2.152, 9.129, 3.198], [2.152, 10.65, 1.066], [0.0, 6.086, 5.33], [0.0, 7.608, 7.462], [2.152, 9.129, 7.462], [2.152, 10.65, 5.33], [4.303, 0.0, 1.066], [4.303, 1.522, 3.198], [6.455, 3.043, 3.198], [6.455, 4.564, 1.066], [4.303, 0.0, 5.33], [4.303, 1.522, 7.462], [6.455, 3.043, 7.462], [6.455, 4.564, 5.33], [4.303, 6.086, 1.066], [4.303, 7.608, 3.198], [6.455, 9.129, 3.198], [6.455, 10.65, 1.066], [4.303, 6.086, 5.33], [4.303, 7.608, 7.462], [6.455, 9.129, 7.462], [6.455, 10.65, 5.33]]}, "structure_after_relaxing": {"cell_A": [[8.607, 0.0, 0.0], [0.0, 12.172, 0.0], [0.0, 0.0, 8.502]], "symbols": ["Hg", "Se", "Cd", "Se", "Cd", "S", "Hg", "Se", "Hg", "Se", "Cd", "S", "Hg", "Se", "Hg", "Se", "Cd", "Se", "Cd", "Se", "Cd", "Se", "Cd", "Se", "Cd", "Se", "Cd", "S", "Cd", "S", "Cd", "S"], "positions_A": [[-0.009, -0.076, 1.017], [-0.012, 1.48, 3.199], [2.155, 3.006, 3.188], [2.174, 4.568, 1.051], [-0.066, -0.038, 5.381], [-0.016, 1.464, 7.443], [2.098, 2.941, 7.433], [2.174, 4.576, 5.32], [-0.01, 6.083, 1.067], [-0.016, 7.699, 3.18], [2.158, 9.19, 3.124], [2.156, 10.669, 1.051], [-0.005, 6.104, 5.311], [-0.022, 7.691, 7.449], [2.22, 9.126, 7.486], [2.148, 10.675, 5.314], [4.304, -0.119, 1.06], [4.31, 1.472, 3.171], [6.446, 3.03, 3.185], [6.426, 4.558, 1.04], [4.37, -0.065, 5.312], [4.331, 1.469, 7.452], [6.527, 2.959, 7.445], [6.428, 4.562, 5.339], [4.309, 6.151, 0.999], [4.319, 7.664, 3.181], [6.448, 9.253, 3.188], [6.442, 10.649, 1.045], [4.305, 6.164, 5.377], [4.34, 7.662, 7.446], [6.393, 9.192, 7.443], [6.46, 10.648, 5.335]]}}, "superlattice_before_relaxing": {"cell_A": [[8.607, 0.0, 0.0], [0.0, 12.172, 0.0], [0.0, 0.0, 34.577]], "symbols": ["In", "Sb", "Al", "Sb", "Al", "Sb", "Al", "Sb", "Al", "Sb", "Al", "Sb", "Al", "Sb", "Ga", "Sb", "Ga", "Sb", "Al", "Sb", "Ga", "Sb", "Ga", "Sb", "Ga", "Sb", "Ga", "Sb", "Al", "Sb", "Ga", "Sb", "In", "Sb", "Al", "Sb", "Al", "Sb", "Al", "Sb", "Al", "Sb", "Al", "Sb", "Al", "Sb", "Ga", "Sb", "Ga", "Sb", "Al", "Sb", "Ga", "Sb", "Ga", "Sb", "Ga", "Sb", "Ga", "Sb", "Al", "Sb", "Ga", "Sb", "Hg", "Se", "Cd", "Se", "Cd", "S", "Hg", "Se", "Hg", "Se", "Cd", "S", "Hg", "Se", "Hg", "Se", "Cd", "Se", "Cd", "Se", "Cd", "Se", "Cd", "Se", "Cd", "Se", "Cd", "S", "Cd", "S", "Cd", "S", "Hg", "Se", "Cd", "Se", "Cd", "S", "Hg", "Se", "Hg", "Se", "Cd", "S", "Hg", "Se", "Hg", "Se", "Cd", "Se", "Cd", "Se", "Cd", "Se", "Cd", "Se", "Cd", "Se", "Cd", "S", "Cd", "S", "Cd", "S"], "positions_A": [[8.605, 0.015, 1.095], [0.001, 1.583, 3.381], [2.178, 3.068, 3.305], [2.16, 4.566, 1.1], [8.602, 0.002, 5.5], [8.597, 1.595, 7.608], [2.174, 3.075, 7.679], [2.163, 4.578, 5.491], [8.603, 6.107, 1.094], [8.595, 7.61, 3.295], [2.169, 9.125, 3.306], [2.238, 10.575, 1.086], [8.602, 6.107, 5.496], [0.0, 7.62, 7.689], [2.173, 9.121, 7.677], [2.163, 10.64, 5.505], [4.311, 12.17, 1.091], [4.305, 1.484, 3.294], [6.431, 3.066, 3.304], [6.448, 4.554, 1.086], [4.309, 12.17, 5.498], [4.311, 1.5, 7.688], [6.428, 3.069, 7.677], [6.444, 4.568, 5.5], [4.31, 6.095, 1.091], [4.309, 7.572, 3.293], [6.43, 9.119, 3.307], [6.375, 10.565, 1.099], [4.308, 6.1, 5.493], [4.304, 7.582, 7.687], [6.434, 9.12, 7.678], [6.444, 10.628, 5.493], [8.605, 0.015, 9.882], [0.001, 1.583, 12.168], [2.178, 3.068, 12.092], [2.16, 4.566, 9.886], [8.602, 0.002, 14.286], [8.597, 1.595, 16.395], [2.174, 3.075, 16.466], [2.163, 4.578, 14.277], [8.603, 6.107, 9.881], [8.595, 7.61, 12.082], [2.169, 9.125, 12.093], [2.238, 10.575, 9.873], [8.602, 6.107, 14.282], [0.0, 7.62, 16.475], [2.173, 9.121, 16.464], [2.163, 10.64, 14.292], [4.311, 12.17, 9.878], [4.305, 1.484, 12.081], [6.431, 3.066, 12.09], [6.448, 4.554, 9.873], [4.309, 12.17, 14.285], [4.311, 1.5, 16.475], [6.428, 3.069, 16.464], [6.444, 4.568, 14.287], [4.31, 6.095, 9.878], [4.309, 7.572, 12.079], [6.43, 9.119, 12.094], [6.375, 10.565, 9.886], [4.308, 6.1, 14.28], [4.304, 7.582, 16.474], [6.434, 9.12, 16.465], [6.444, 10.628, 14.28], [8.598, 12.096, 18.59], [8.595, 1.48, 20.772], [2.155, 3.006, 20.762], [2.174, 4.568, 18.625], [8.541, 12.134, 22.955], [8.591, 1.464, 25.017], [2.098, 2.941, 25.006], [2.174, 4.576, 22.894], [8.596, 6.083, 18.641], [8.59, 7.699, 20.753], [2.158, 9.19, 20.698], [2.156, 10.669, 18.624], [8.602, 6.104, 22.885], [8.585, 7.691, 25.022], [2.22, 9.126, 25.059], [2.148, 10.675, 22.888], [4.304, 12.053, 18.633], [4.31, 1.472, 20.744], [6.446, 3.03, 20.758], [6.426, 4.558, 18.613], [4.37, 12.107, 22.885], [4.331, 1.469, 25.026], [6.527, 2.959, 25.018], [6.428, 4.562, 22.912], [4.309, 6.151, 18.572], [4.319, 7.664, 20.754], [6.448, 9.253, 20.761], [6.442, 10.649, 18.618], [4.305, 6.164, 22.951], [4.34, 7.662, 25.019], [6.393, 9.192, 25.017], [6.46, 10.648, 22.909], [8.598, 12.096, 27.092], [8.595, 1.48, 29.274], [2.155, 3.006, 29.264], [2.174, 4.568, 27.127], [8.541, 12.134, 31.457], [8.591, 1.464, 33.519], [2.098, 2.941, 33.508], [2.174, 4.576, 31.396], [8.596, 6.083, 27.143], [8.59, 7.699, 29.255], [2.158, 9.19, 29.2], [2.156, 10.669, 27.126], [8.602, 6.104, 31.387], [8.585, 7.691, 33.524], [2.22, 9.126, 33.561], [2.148, 10.675, 31.39], [4.304, 12.053, 27.135], [4.31, 1.472, 29.246], [6.446, 3.03, 29.26], [6.426, 4.558, 27.115], [4.37, 12.107, 31.387], [4.331, 1.469, 33.528], [6.527, 2.959, 33.52], [6.428, 4.562, 31.414], [4.309, 6.151, 27.074], [4.319, 7.664, 29.256], [6.448, 9.253, 29.263], [6.442, 10.649, 27.12], [4.305, 6.164, 31.453], [4.34, 7.662, 33.521], [6.393, 9.192, 33.519], [6.46, 10.648, 31.411]]}, "superlattice_after_relaxing": {"cell_A": [[8.607, 0.0, 0.0], [0.0, 12.172, 0.0], [0.0, 0.0, 34.577]], "symbols": ["In", "Sb", "Al", "Sb", "Al", "Sb", "Al", "Sb", "Al", "Sb", "Al", "Sb", "Al", "Sb", "Ga", "Sb", "Ga", "Sb", "Al", "Sb", "Ga", "Sb", "Ga", "Sb", "Ga", "Sb", "Ga", "Sb", "Al", "Sb", "Ga", "Sb", "In", "Sb", "Al", "Sb", "Al", "Sb", "Al", "Sb", "Al", "Sb", "Al", "Sb", "Al", "Sb", "Ga", "Sb", "Ga", "Sb", "Al", "Sb", "Ga", "Sb", "Ga", "Sb", "Ga", "Sb", "Ga", "Sb", "Al", "Sb", "Ga", "Sb", "Hg", "Se", "Cd", "Se", "Cd", "S", "Hg", "Se", "Hg", "Se", "Cd", "S", "Hg", "Se", "Hg", "Se", "Cd", "Se", "Cd", "Se", "Cd", "Se", "Cd", "Se", "Cd", "Se", "Cd", "S", "Cd", "S", "Cd", "S", "Hg", "Se", "Cd", "Se", "Cd", "S", "Hg", "Se", "Hg", "Se", "Cd", "S", "Hg", "Se", "Hg", "Se", "Cd", "Se", "Cd", "Se", "Cd", "Se", "Cd", "Se", "Cd", "Se", "Cd", "S", "Cd", "S", "Cd", "S"], "positions_A": [[8.552, 0.187, 1.013], [-0.009, 1.788, 3.309], [2.175, 3.269, 3.368], [2.147, 4.81, 1.214], [8.602, 0.209, 5.451], [8.599, 1.794, 7.577], [2.172, 3.276, 7.723], [2.162, 4.784, 5.542], [8.564, 6.291, 1.05], [8.585, 7.803, 3.264], [2.159, 9.306, 3.388], [2.228, 10.818, 1.233], [8.601, 6.31, 5.476], [0.001, 7.831, 7.666], [2.173, 9.332, 7.727], [2.161, 10.845, 5.556], [4.351, 12.318, 1.146], [4.319, 1.712, 3.294], [6.437, 3.305, 3.358], [6.469, 4.698, 1.112], [4.309, 12.374, 5.483], [4.307, 1.698, 7.679], [6.427, 3.26, 7.717], [6.443, 4.778, 5.556], [4.353, 6.238, 1.03], [4.317, 7.776, 3.23], [6.437, 9.337, 3.35], [6.365, 10.684, 1.098], [4.307, 6.311, 5.453], [4.301, 7.79, 7.663], [6.432, 9.329, 7.717], [6.445, 10.836, 5.53], [8.605, 0.223, 9.862], [0.002, 1.802, 12.149], [2.179, 3.291, 12.146], [2.158, 4.773, 9.924], [8.609, 0.192, 14.242], [8.62, 1.725, 16.384], [2.191, 3.217, 16.55], [2.167, 4.771, 14.368], [8.601, 6.31, 9.846], [8.594, 7.805, 12.044], [2.172, 9.309, 12.14], [2.237, 10.777, 9.925], [8.606, 6.293, 14.226], [0.005, 7.892, 16.336], [2.195, 9.333, 16.523], [2.176, 10.848, 14.326], [4.311, 12.37, 9.863], [4.304, 1.711, 12.04], [6.43, 3.288, 12.132], [6.449, 4.759, 9.9], [4.305, 12.402, 14.22], [4.293, 1.626, 16.441], [6.419, 3.147, 16.471], [6.441, 4.766, 14.357], [4.31, 6.3, 9.855], [4.311, 7.756, 12.07], [6.428, 9.314, 12.148], [6.376, 10.767, 9.931], [4.306, 6.326, 14.296], [4.307, 7.787, 16.496], [6.422, 9.33, 16.532], [6.434, 10.849, 14.325], [8.597, 12.114, 18.4], [8.597, 1.221, 20.801], [2.146, 2.735, 20.739], [2.141, 4.419, 18.629], [8.543, 11.896, 22.983], [8.587, 1.247, 25.021], [2.093, 2.725, 24.962], [2.18, 4.352, 22.845], [8.573, 6.127, 18.362], [8.595, 7.452, 20.721], [2.143, 8.963, 20.622], [2.15, 10.501, 18.537], [8.604, 5.886, 22.879], [8.586, 7.454, 25.028], [2.218, 8.901, 25.003], [2.153, 10.446, 22.831], [4.315, 11.948, 18.504], [4.322, 1.234, 20.729], [6.471, 2.775, 20.705], [6.467, 4.398, 18.582], [4.373, 11.886, 22.891], [4.332, 1.248, 25.031], [6.524, 2.751, 24.974], [6.431, 4.336, 22.852], [4.324, 5.999, 18.61], [4.323, 7.47, 20.815], [6.475, 9.023, 20.714], [6.464, 10.49, 18.562], [4.312, 5.936, 22.987], [4.341, 7.436, 25.045], [6.399, 8.962, 24.984], [6.459, 10.419, 22.874], [8.603, 11.868, 27.097], [8.591, 1.245, 29.274], [2.16, 2.758, 29.229], [2.174, 4.339, 27.108], [8.554, 11.904, 31.467], [8.6, 1.428, 33.406], [2.093, 3.038, 33.76], [2.184, 4.319, 31.365], [8.603, 5.871, 27.185], [8.586, 7.489, 29.298], [2.152, 8.986, 29.175], [2.16, 10.441, 27.09], [8.623, 5.817, 31.388], [8.615, 7.494, 33.551], [2.276, 9.086, 33.756], [2.142, 10.42, 31.398], [4.301, 11.841, 27.155], [4.311, 1.22, 29.302], [6.439, 2.787, 29.218], [6.429, 4.337, 27.088], [4.34, 11.882, 31.487], [4.295, 1.36, 33.595], [6.494, 2.908, 33.573], [6.408, 4.355, 31.352], [4.306, 5.928, 27.109], [4.315, 7.463, 29.276], [6.445, 9.049, 29.233], [6.439, 10.429, 27.087], [4.275, 5.922, 31.442], [4.311, 7.396, 33.567], [6.361, 8.974, 33.492], [6.449, 10.438, 31.388]]}, "run_times": ["r²SCAN+rVV10 relaxation of a strained layer in VASP, 2 runs (32 atoms): 1,761 to 1,896 s each on 16 vCPUs (AMD EPYC).", "r²SCAN and HSE06 levels of a strained layer in VASP, 2 runs (32 atoms): 1,398 to 2,229 s each on 16 vCPUs (AMD EPYC, Intel Xeon).", "r²SCAN levels of a strained layer, without and with spin–orbit coupling, in VASP, 2 runs (32 atoms): 853 to 1,190 s each on 16 vCPUs (AMD EPYC).", "r²SCAN relaxation of the superlattice in VASP (128 atoms): 4,640 s on 60 vCPUs (Intel Xeon)."]}